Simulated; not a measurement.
{"formula": "Y2RhAl3", "space_group": "R-3m", "property": "orbital make-up of the electronic states", "method": {"name": "r²SCAN, with Löwdin's projections of the states", "program": "our DFT code", "known_error": "In our tests on 61 crystals, our DFT code and VASP agreed within 0.05 eV on a centre and 1 point on a share nine times in ten, but another choice of orbitals often changes a share by 10 to 60% of itself, and typically moves a centre by 0.1 eV, or by 0.3 for an early metal's d and 0.7 for a metal's p."}, "notes": ["Our DFT code projects the states on free atoms' orbitals, made orthogonal by Löwdin's method, and our own script averages over energy, so counts and shares are approximate.", "A shell's centre is the mean energy of the middle 80% of its filled states, over all its element's atoms, and its marks are the means around their 10% and 90% points. Its count includes its share of the bonds, so a formally empty shell has one too.", "Energies are from the Fermi level, and states are counted down to −12 eV, or −17 for Y 4d and Al 3p. A shell may have gaps between its marks, so its centre is a mean and needn't be a level. Weight in a distant band can pull a mark far out, and the centre too.", "Densities of states are of both spins, and are converged to about 5%, except beside narrow peaks and in dips. Those at the Fermi level are averaged over about 0.1 eV, so beside a steep edge they take in its tail.", "The rest of the states lies in shells that aren't named, such as most elements' outer s, or in no orbital, as between the atoms. Most metals' empty p shells aren't projected on, so their neighbours' counts and shares take in part of that weight.", "The d shell of Y is wide enough to take in part of the neighbours' states, so its weight in the filled states and at the Fermi level can be too high."], "values": {"filled_shells": {"Y 4d": {"electrons_per_atom": 2.1, "centre_eV": -2.09, "lower_mark_eV": -5.4, "upper_mark_eV": -0.3}, "Rh 4d": {"electrons_per_atom": 8.4, "centre_eV": -2.5, "lower_mark_eV": -3.9, "upper_mark_eV": -1.0}, "Al 3p": {"electrons_per_atom": 2.3, "centre_eV": -2.93, "lower_mark_eV": -6.5, "upper_mark_eV": -0.6}}, "states_at_the_fermi_level_per_eV_per_atom": 0.53, "mean_states_per_eV_per_atom_in_ranges_from_the_fermi_level": {"−1.5 to 0 eV": 0.63, "−0.3 to 0 eV": 0.48, "0 to 0.3 eV": 0.52, "0 to 1.5 eV": 0.63}, "shares_at_the_fermi_level_percent": {"Y 4d": 46, "Al 3p": 25, "Rh 4d": 16, "the rest": 12}, "states_at_the_fermi_level_per_eV_per_atom_of_its_element": {"Y 4d": 0.74, "Rh 4d": 0.5, "Al 3p": 0.27}}, "structure": {"cell": {"a": 5.493, "c": 13.168}, "sites": [["Y", "6c", 0, 0, 0.3747], ["Rh", "3a", 0, 0, 0], ["Al", "9d", 0.5, 0, 0.5]], "relaxed_in": "r²SCAN", "starting_structure": "a calculated one from the Alexandria database"}, "ground_state": {"method": "r²SCAN", "program": "our DFT code", "energy_above_hull_meV_per_atom": 24, "magnetic_order": "none"}, "notes_on_the_results": {"notes": ["Within 1.5 eV of the Fermi level the density of states, per eV and atom and averaged over about 0.1 eV, is highest (1.05) at +0.50 eV. It stays above half of that from +0.18 to +0.72 eV. Within 1.5 eV of the Fermi level it is lowest (0.39) at the upper end of that range.", "The remaining notes are on the crystal's structure and ground state.", "The crystal lies 24 meV per atom above another structure of this formula, one from Alexandria in space group P6_3/mmc."]}, "run_times": {"this_property": ["Our DFT code, r²SCAN single point with density of states (6 atoms, 8×8×8 k-mesh, 15×15×15 k-mesh for the density of states): 10 s on 16 vCPUs (Intel Xeon)."]}}